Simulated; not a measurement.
{"series": "The resistivity of foreign atoms on the Hf site of HfAl", "what_changes": "the foreign element", "about": "These values are gathered from the members' own records, and the series may have further members that aren't given here. A pair of members is compared in the methods that have both. The methods disagree on it if two put it in opposite orders, each by more than any stated margin, and it's otherwise too close to tell if one is within that margin. Signs are counted likewise. A percentage is null where the mean size is within the margin. Agreement between methods doesn't show that they're right.", "quantities": [{"quantity": "the added resistivity in the dilute limit, in µΩ·cm per at.%, as a mean over directions", "methods_and_checks": ["The cold residual resistivity of a lone relaxed defect, by plane-wave PAW DFT, with no spin–orbit coupling. This method passed its lab check on elemental metals. The main method differed from the measured residual resistivities of 67 solutes and vacancies, in 12 elemental metals, by 30% on average, where our limit for passing is 35%. The 6 vacancies were off by a factor of 1.6 on average (5 too high), and the 12 solutes in cobalt by a factor of 1.6 on average (11 too low). The worst was a magnetic solute, too low by a factor of 4.9 in r²SCAN, but within a quarter in three other functionals. The main method differed from 6 less certain values, among them Ru's only two, by a factor of 2.3 on average. We found no measurement for Rh, Ir or a compound."], "members": [{"member": "C beside a vacancy on the Hf site", "note": "In r²SCAN it's only metastable, since the same atoms are 0.24 eV lower as a pair: C at a vacancy of Al, near Al on the Hf site.", "r²SCAN": 48.2, "PBEsol": 50.2, "RPBE": 48.8, "LAK": 46.1}, {"member": "N beside a vacancy on the Hf site", "note": "In r²SCAN it's only metastable, since the same atoms are 0.44 eV lower as a pair: N at a vacancy of Al, near Al on the Hf site.", "r²SCAN": 49.7, "PBEsol": 51.2, "RPBE": 50.3, "LAK": 47.9}, {"member": "Cl bound to a vacancy on the Hf site", "note": "In r²SCAN it's only metastable, since the same atoms are 0.54 eV lower as a pair: Cl at a vacancy of Al, near Al on the Hf site.", "r²SCAN": 37.9, "PBEsol": 38.8, "RPBE": 38.5, "LAK": 36.9}], "agreement": {"margin": 0.1, "all methods": {"on_each_member's_sign": {"agree": 3, "disagree": 0}, "on_each_pair's_order": {"agree": 3, "disagree": 0}}, "PBEsol against r²SCAN": {"on_each_member's_sign": {"agree": 3, "disagree": 0}, "on_each_pair's_order": {"agree": 3, "disagree": 0}, "mean_difference": 1.47, "mean_absolute_difference_as_percent_of_the_mean_size": 3.2, "mean_absolute_difference_in_changes_between_members_as_percent_of_their_mean_size": 9.3}, "RPBE against r²SCAN": {"on_each_member's_sign": {"agree": 3, "disagree": 0}, "on_each_pair's_order": {"agree": 3, "disagree": 0}, "mean_difference": 0.6, "mean_absolute_difference_as_percent_of_the_mean_size": 1.3, "mean_absolute_difference_in_changes_between_members_as_percent_of_their_mean_size": 0.0}, "LAK against r²SCAN": {"on_each_member's_sign": {"agree": 3, "disagree": 0}, "on_each_pair's_order": {"agree": 3, "disagree": 0}, "mean_difference": -1.63, "mean_absolute_difference_as_percent_of_the_mean_size": 3.6, "mean_absolute_difference_in_changes_between_members_as_percent_of_their_mean_size": 9.3}}}]}